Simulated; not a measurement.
{"formula": "Ni2TiAl", "space_group": "Fm-3m", "property": "plasma frequency and Fermi velocity", "method": {"name": "r²SCAN", "program": "The DFT code and BoltzTraP2 26.3.1", "known_error": "In our tests on 28 metals, its plasma frequencies missed the measured ones by 13% in the median and were mostly too high, most of all in the magnets Fe and FeSn, at 1.7 and 2.6 times the measured."}, "notes": ["BoltzTraP2 interpolated the bands from 145 irreducible k-points. The sums over the Fermi surface are at 300 K, without spin–orbit coupling. The plasma frequency is Drude's, unscreened. All electrons are taken to have one mean free path λ, which isn't calculated. Correlations that make electrons heavier are left out."], "values": {"plasma_frequency_eV": 4.42, "rms_fermi_velocity_1e5_m_per_s": 3.37, "resistivity_times_mean_free_path_1e-16_ohm_m2": 8.78}, "structure": {"cell": {"a": 5.847}, "sites": [["Ni", "8c", 0.25, 0.25, 0.25], ["Ti", "4a", 0, 0, 0], ["Al", "4b", 0.5, 0.5, 0.5]], "relaxed_in": "r²SCAN", "starting_structure": "a calculated one from the Materials Project"}, "ground_state": {"method": "r²SCAN", "program": "dft", "energy_above_hull_meV_per_atom": 0, "magnetic_order": "none"}, "run_times": {"this_property": ["r²SCAN single point with band energies, 3 runs (4 atoms, 1,024 k-points): from 3 s (bands at 56 k-points) to 7 s (bands at 320 k-points) on 4 vCPUs (AMD EPYC), summing to 14 s.", "BoltzTraP2, band interpolation and Boltzmann transport, 2 runs (4 atoms, 3 bands): 5 s (56 irreducible k-points) and 5 s (145 irreducible k-points) on 4 vCPUs (Intel Xeon).", "Together these used 96 vCPU-seconds."]}}